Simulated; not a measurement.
{"formula": "InGa3N4", "space_group": "Cm", "property": "spin–orbit splittings at the band edges", "method": {"name": "r²SCAN with spin–orbit coupling", "program": "dft", "known_error": "In our tests on 11 semiconductors with no atom heavier than tellurium, r²SCAN's split-off energies were typically 5% under the measured ones (in Carrier and Wei, arXiv:cond-mat/0403409), while its gaps are usually too narrow, and its spin splittings have had only one test against measurement (Sakano et al., arXiv:1205.3005)."}, "notes": ["The bands, and so the gap, were made self-consistent with spin–orbit coupling, with no atom moved.", "The remaining notes are on the crystal's structure and ground state.", "The gap in r²SCAN is typically 20 to 30% too narrow, by our tests."], "structure": {"cell": {"a": 12.063, "b": 3.266, "c": 5.681, "beta": 117.8}, "sites": [["In", "2a", 0, 0, 0], ["Ga", "2a", 0.2459, 0, 0.5812], ["Ga", "2a", 0.4981, 0, 0.5038], ["Ga", "2a", 0.7542, 0, 0.0913], ["N", "2a", 0.1994, 0, 0.1997], ["N", "2a", 0.4265, 0, 0.7427], ["N", "2a", 0.6864, 0, 0.6925], ["N", "2a", 0.9374, 0, 0.2919]], "relaxed_in": "r²SCAN", "starting_structure": "an ordered model of a disordered alloy, made by putting other elements into a structure from the Materials Project or the Crystallography Open Database and relaxing it with the learned potential PET-OMat"}, "values": {"r²SCAN_gap_without_the_coupling_eV": 1.39, "r²SCAN_gap_with_the_coupling_eV": 1.39, "valence_top_at": "Γ", "conduction_bottom_at": "Γ", "valence_spin_splitting_meV": 0, "valence_spin_splitting_coefficient_α_eV_Å": "under 0.05", "conduction_spin_splitting_meV": 0, "conduction_spin_splitting_coefficient_α_eV_Å": "under 0.05"}, "measured": ["Measured on In0.25Ga0.75N (alloy, wurtzite, P63mc): band gap 2.71 eV (film, spectroscopic ellipsometry).", "Measured on InGa3N4 (alloy, P63mc): band gap 2.55 eV (film, 105 nm, 295 K, optical transmission)."], "ground_state": {"method": "r²SCAN", "program": "dft", "energy_above_hull_meV_per_atom": 55, "magnetic_order": "none"}, "notes_on_the_results": {"notes": ["Without the coupling, the valence edge at Γ has three levels within 161 meV. With it, the second pair of levels there lies 110 meV lower than the first, and the third 163 meV lower. The closest fit to one threefold level has a split-off energy of 20 meV. That doesn't count as a value, since unrelated levels can fit so small an energy by chance.", "Without the coupling, the conduction edge isn't a threefold level that lies clear of the other bands, so it gets no split-off energy.", "Spins at the valence edge: the band's two branches lie within 1 meV of each other. Near Γ they have no splitting that is linear in k, or one with a coefficient under 0.05 eV Å.", "Spins at the conduction edge: the band's two branches lie within 1 meV of each other. Near Γ they have no splitting that is linear in k, or one with a coefficient under 0.05 eV Å."]}, "run_times": {"this_property": ["r²SCAN+SOC single point with band energies (8 atoms, 96 k-points, with a search for the band edges over many further k-points): 14 s on 16 vCPUs (AMD EPYC)."]}}